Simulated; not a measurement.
{"material": "amorphous Ga₁₆Se₈₄", "family": "infrared chalcogenide glasses", "design": {"base": "Se", "second": "Ga", "second_percent": 16, "third": null, "third_percent": 0, "fourth": null, "fourth_percent": 0}, "nominal_atomic_percent": {"Ga": 16.0, "Se": 84.0}, "method": "A learned potential (a NEP) made 4 melts of about 100 atoms at 1400 K. The DFT code then cooled them on r²SCAN+rVV10's own forces, from 1200 to 300 K at 14 K/ps under 0.3 GPa, at Γ, with large-core PAW datasets, a cutoff of 300 eV, a smearing of 0.15 eV, steps of 10 fs and a loose convergence of the electrons. It then relaxed the atoms and the volume at 0 K, with its usual datasets. The load was chosen to bring six trial glasses near their measured densities when a learned potential cooled them. So fast a quench leaves more disorder than a real glass has, and the composition may really crystallise or unmix. The DFT code calculated the cells in r²SCAN+rVV10 at Γ, without spin. A cell counts as relaxed if no force is over 0.15 eV/Å. A learned potential proposes how the ions follow a strain or a field, and directions in which it slides are pinned. That can leave one cell's modulus a fifth too high. The moduli are Voigt's averages, an upper bound. Neighbours are counted within 0.4 Å of the sum of their covalent radii but not across four-membered rings, and their means are over the atoms. The mean bond length averages each kind of bond's median. The formation energy is from the elements' crystals, in the same build and at the same cutoff but on their own k-meshes, with no correction. The electrons' responses are plain r²SCAN's. ε∞ and the Born charges are by perturbation theory, on a shifted 2×2×2 mesh. The spectrum is the DFT code's, of independent electrons on a 2×2×2 mesh, with the empty bands raised by HSE06's shift. Tauc's line is fitted where α is 100,000 to 400,000 per cm. The index is at 1550 nm, from that spectrum alone. The index leaves out the defects' absorption, below the Tauc gap or under 0.25 eV in r²SCAN. From that cut up to the foot of the range of Tauc's fit, or to 0.2 eV above the cut if that is higher, ε₂ is capped by a curve of Tauc's form, (1 − cut/E)², which is scaled to meet the spectrum there, so that ε₂ falls to zero with no step. That shape is a choice. The index's standard error holds the cut and the cap still. A nearly gapless cell's index can be a fifth from the others'. The gap between a cell's HSE06 levels is left out where its gap at Γ in r²SCAN+rVV10 is under 0.25 eV, as such a cell may have a lower state with spin. In plain r²SCAN the mean gap of the cells whose HSE06 gaps are given is 1.01 eV at Γ, but 0.93 eV on the spectrum's mesh, so a gap at Γ can overstate a cell's band gap.", "check_against_measurements": "None of these values has been checked against measurements.", "density_g_per_cm3": {"mean": 4.394, "standard_error": 0.034, "cells": 4}, "youngs_modulus_gpa": null, "refractive_index": {"mean": 2.665, "standard_error": 0.025, "cells": 4}, "static_dielectric_constant": {"mean": 11.225, "standard_error": 0.436, "cells": 2}, "tauc_gap_ev": {"mean": 1.437, "standard_error": 0.055, "cells": 4}, "mean_coordination": {"mean": 2.49, "standard_error": 0.01, "cells": 4}, "mean_bond_length_angstrom": {"mean": 2.399, "standard_error": 0.003, "cells": 4}, "formation_energy_ev_per_atom": {"mean": -0.171, "standard_error": 0.003, "cells": 4}, "reuss_lower_bound_on_youngs_modulus_gpa": null, "neighbours": {"Ga": {"Se": {"number": 4.016, "median_distance_angstrom": 2.427}}, "Se": {"Ga": {"number": 0.765, "median_distance_angstrom": 2.427}, "Se": {"number": 1.435, "median_distance_angstrom": 2.369}}}, "spectrum": {"note": "Near and below the gap it includes the defect states that so fast a quench leaves. There one cell's transition can dominate, and so coarse a mesh can exaggerate it.", "photon_energy_ev": [0.4, 0.9, 1.4, 1.9, 2.4, 2.9, 3.4, 3.9, 4.4], "epsilon_2": [0.0, 1.478, 0.61, 1.478, 3.997, 5.997, 7.397, 7.505, 6.926]}, "each_cells_hse06_gap_between_levels_at_gamma_ev": [1.592, 1.375, null, null], "hse06_shift_of_the_spectrum_ev": 0.503, "each_cells_refractive_index": [2.673, 2.71, 2.592, 2.685], "notes_on_the_results": {"why_null": "Values of youngs_modulus_gpa and reuss_lower_bound_on_youngs_modulus_gpa that aren't known to be sound are left out.", "remarks": ["Cell 3 gave no response to a field. Its gap in r²SCAN is under 0.25 eV, at Γ or on a 2×2×2 mesh, which is too narrow for a response to a field.", "Cell 4 gave no response to a field. Its gap in r²SCAN is under 0.25 eV, at Γ or on a 2×2×2 mesh, which is too narrow for a response to a field.", "HSE06's highest filled and lowest empty levels at Γ may be a defect's.", "HSE06's shift is how much further apart it puts the six levels on each side of the gap, on average, than r²SCAN does.", "Tauc's line is fitted to the cells' mean r²SCAN spectrum of independent electrons, raised by HSE06's shift, where α is 100,000 to 400,000 cm⁻¹.", "The cells that have a spectrum have a mean density of 4.394 g/cm³.", "The index depends on the place and the shape of its cut. With a linear ramp from 0.2 eV below the cut to 0.2 eV above it, in place of the cap, it would be 2.682."]}, "run_times": ["melt and quench on a learned NEP in LAMMPS, and an anneal on PET-MAD-S 1.6, of which only 4 hot melts are used here, 6 runs (100 atoms): 830 to 1,486 s each on 4 vCPUs (AMD EPYC).", "r²SCAN+rVV10 dynamics in the DFT code, for one of a quench's four stages, 16 runs (100 atoms): 182 to 244 s each on one H100.", "r²SCAN+rVV10 relaxation, 4 runs (100 atoms): 101 to 366 s each on 8 vCPUs (AMD EPYC).", "r²SCAN optical spectrum and HSE06 levels in the DFT code, 4 runs (100 atoms): 114 to 312 s each on 16 vCPUs (AMD EPYC, Intel Xeon).", "r²SCAN+rVV10 elastic constants in the DFT code, with the ions' moves proposed by the learned potential PET-MAD-S 1.6, 4 runs (100 atoms): 189 to 558 s each on 16 vCPUs (AMD EPYC, Intel Xeon).", "r²SCAN response to a field in the DFT code, 2 runs (100 atoms): 23 s each on one H100.", "r²SCAN+rVV10 force constants in the DFT code, along moves proposed by the learned potential PET-MAD-S 1.6, 2 runs (100 atoms): 153 to 173 s each on 16 vCPUs (AMD EPYC)."]}